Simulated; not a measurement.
{"formula": "Sr6Sc2Al4O15", "space_group": "C2", "property": "electric field gradients and quadrupole couplings", "method": {"name": "r²SCAN", "program": "dft", "known_error": "In our tests on 74 crystals, 83 quadrupole couplings of various elements lay typically 10% from the measured ones, and within 25% four times in five, though small ones can be far off."}, "notes": ["The gradients are for atoms at rest. Vzz is the tensor's principal value of largest size. A coupling is the size of eQVzz/h, for the isotope's tabulated quadrupole moment Q (Stone, IAEA, INDC(NDS)-0833, 2021). A site's number counts its element's sites in the structure's order.", "The remaining notes are on the crystal's structure and ground state.", "The gap in r²SCAN is typically 20 to 30% too narrow, by our tests."], "caution": "Some of these results are doubtful; see the notes after them.", "structure": {"cell": {"a": 17.215, "b": 5.626, "c": 7.559, "beta": 91.33}, "sites": [["Sr", "2a", 0, 0, 0], ["Sr", "2b", 0, 0.9401, 0.5], ["Sr", "4c", 0.1621, 0.5464, 0.9722], ["Sr", "4c", 0.1736, 0.5268, 0.4983], ["Sc", "4c", 0.1583, 0.0263, 0.2489], ["Al", "4c", 0.0153, 0.5007, 0.2283], ["Al", "4c", 0.1923, 0.0352, 0.7552], ["O", "2a", 0, 0.4846, 0], ["O", "4c", 0.0549, 0.2225, 0.2779], ["O", "4c", 0.0707, 0.6064, 0.6894], ["O", "4c", 0.0874, 0.7222, 0.2537], ["O", "4c", 0.1401, 0.03, 0.9535], ["O", "4c", 0.1616, 0.0296, 0.5303], ["O", "4c", 0.2383, 0.3012, 0.2278], ["O", "4c", 0.2472, 0.3006, 0.7664]], "relaxed_in": "r²SCAN", "starting_structure": "a guess, made by putting other elements into another crystal's structure, and relaxing or resizing it with learned potentials"}, "values": {"sites": {"Sr1": {"Vzz_1e21_V_per_m2": -11.4, "asymmetry": 0.08, "isotope": "87Sr", "quadrupole_coupling_size_MHz": 84.1, "highest_NQR_line_MHz": 14.0}, "Sr2": {"Vzz_1e21_V_per_m2": 6.27, "asymmetry": 0.62, "isotope": "87Sr", "quadrupole_coupling_size_MHz": 46.2, "highest_NQR_line_MHz": 7.45}, "Sr3": {"Vzz_1e21_V_per_m2": 4.76, "asymmetry": 0.54, "isotope": "87Sr", "quadrupole_coupling_size_MHz": 35.1, "highest_NQR_line_MHz": 5.71}, "Sr4": {"Vzz_1e21_V_per_m2": 8.14, "asymmetry": 0.83, "isotope": "87Sr", "quadrupole_coupling_size_MHz": 60.1, "highest_NQR_line_MHz": 9.43}, "Sc": {"Vzz_1e21_V_per_m2": 3.14, "asymmetry": 0.7, "isotope": "45Sc", "quadrupole_coupling_size_MHz": 16.7, "highest_NQR_line_MHz": 3.39}, "Al1": {"Vzz_1e21_V_per_m2": -2.36, "asymmetry": 0.39, "Vzz_axis": "at 20° to its shortest bond (to O)", "isotope": "27Al", "quadrupole_coupling_size_MHz": 8.36, "highest_NQR_line_MHz": 2.44}, "Al2": {"Vzz_1e21_V_per_m2": -2.35, "asymmetry": 0.45, "Vzz_axis": "at 22° to its shortest bond (to O)", "isotope": "27Al", "quadrupole_coupling_size_MHz": 8.32, "highest_NQR_line_MHz": 2.41}, "O1": {"Vzz_1e21_V_per_m2": 1.55, "asymmetry": 0.12, "isotope": "17O", "quadrupole_coupling_size_MHz": 0.959, "highest_NQR_line_MHz": 0.287}, "O2": {"Vzz_1e21_V_per_m2": -2.18, "asymmetry": 0.52, "isotope": "17O", "quadrupole_coupling_size_MHz": 1.35, "highest_NQR_line_MHz": 0.386}, "O3": {"Vzz_1e21_V_per_m2": -1.81, "asymmetry": 0.87, "isotope": "17O", "quadrupole_coupling_size_MHz": 1.12, "highest_NQR_line_MHz": 0.302}, "O4": {"Vzz_1e21_V_per_m2": 1.67, "asymmetry": 0.25, "isotope": "17O", "quadrupole_coupling_size_MHz": 1.03, "highest_NQR_line_MHz": 0.306}, "O5": {"Vzz_1e21_V_per_m2": 3.15, "asymmetry": 0.76, "isotope": "17O", "quadrupole_coupling_size_MHz": 1.95, "highest_NQR_line_MHz": 0.537}, "O6": {"Vzz_1e21_V_per_m2": 2.83, "asymmetry": 0.07, "isotope": "17O", "quadrupole_coupling_size_MHz": 1.75, "highest_NQR_line_MHz": 0.526}, "O7": {"Vzz_1e21_V_per_m2": 1.61, "asymmetry": 0.54, "isotope": "17O", "quadrupole_coupling_size_MHz": 0.998, "highest_NQR_line_MHz": 0.285}, "O8": {"Vzz_1e21_V_per_m2": 1.07, "asymmetry": 0.71, "isotope": "17O", "quadrupole_coupling_size_MHz": 0.663, "highest_NQR_line_MHz": 0.184}}}, "ground_state": {"method": "r²SCAN", "program": "dft", "energy_above_hull_meV_per_atom": 0, "magnetic_order": "none"}, "notes_on_the_results": {"notes": ["By Löwdin's projections, Al1's p orbital along the axis of Vzz holds 0.46 electrons, and the two across it 0.43 each on average; Al2's p orbital along the axis of Vzz holds 0.46 electrons, and the two across it 0.43 each on average. These counts move charge from anions to cations, so they compare only between sites with like neighbours, and to about 0.03 electron. In our tests an imbalance of under 0.2 electron followed the gradient poorly.", "Where the asymmetry is near 1, Vzz's sign and axis say little."]}, "run_times": {"this_property": ["r²SCAN single point with electric field gradients (27 atoms, 120 k-points): 19 s on 16 vCPUs (AMD EPYC).", "r²SCAN single point (27 atoms, 120 k-points): 31 s on 16 vCPUs (AMD EPYC).", "Together these used 13 vCPU-minutes."]}}